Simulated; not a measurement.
{"fragment": "W(C2H4)Br", "formula": "WC2H4Br", "face": "W(110)", "about": "Part of a network of reactions for the thermal atomic layer deposition of W on itself. The slab was cut from the crystal at rev-vdW-DF2's lattice (a = 3.172 Å), and is 6.7 Å thick, with its lowest 50% of atoms held. In rev-vdW-DF2's tests of this slab with Cl, CO and an adatom, a finer k-mesh than the energies' moved an energy of adsorption by up to 0.04 eV (2.1%), a wider cell (where the site was the same) by 0.010 eV (0.5%), and more held layers by 0.02 eV (0.8%), where the percentages are of those energies' mean size.", "method": "Plane-wave PAW DFT. rev-vdW-DF2 made the structures and vibrations, from starts that learned potentials proposed, and r²SCAN+rVV10, optB88-vdW and RPBE are single points on those structures. optB88-vdW is close kin to rev-vdW-DF2, so their agreement shows little, and RPBE has no dispersion, so it binds large fragments too weakly. A star marks what is adsorbed. Each fragment is alone in its cell on a clean face, where a film that grows is crowded and rough. Energies are electronic, with no zero-point energy unless they say so. The slab is W64, with its lowest 32 atoms held, in a cell of 1.14 nm² by 22.5 Å, with a dipole correction. Its k-mesh is 3×3 for structures and 3×3 for energies, which are extrapolated from a Gaussian smearing of 0.2 eV. Each energy had a search for lower electronic states. rev-vdW-DF2's also tested for a magnet, and the other methods have spin only where it found one. Free molecules and solids were relaxed in rev-vdW-DF2 too, in cells and meshes of their own, and each method has one cutoff for them and the slab. Atoms count as bonded within 1.22 times the sum of their covalent radii plus 0.1 Å, and hollows of different stacking aren't told apart. Wavenumbers are with the slab held still, so by the reduced mass the stretch of a bond to one of its atoms is too low, by up to about half where that atom is much the lighter.", "search": "The learned potential PET-MAD relaxed 112 starts, which were made by docking it at random sites. It then tried 64 changes to the lowest. Another learned potential relaxed 144 more starts. DFT relaxed 2 of the proposed structures.", "known_errors": ["Against 9 binding energies of H, O and small molecules on Ru, Rh and Ir, derived from measurements, the mean absolute error was 0.33 eV (29% of the mean size) in rev-vdW-DF2, 0.49 (43%) in r²SCAN+rVV10, 0.33 (29%) in optB88-vdW and 0.29 (25%) in RPBE. In rev-vdW-DF2, all of them were too strong. RPBE's error is mostly that of NH₃ and two alkanes, which it binds too weakly or not at all. In rev-vdW-DF2, 7 differences between them of over 0.2 eV (0.61 on average) were 25% off, and 100% had the right sign. So rev-vdW-DF2 missed our pass mark (0.2 eV and 25%, with differences under 50% off and 85% right in sign). Trends between faces are barely tested. No measured case had a halogen, a precursor or a large ligand, or was on Mo or a compound.", "In all 26 whole reactions that were checked against tabulated enthalpies (of metal halides, carbonyls and RuO₄), all four methods put the way from the gaseous precursor to the film too far uphill, by a mean 1.6 to 1.9 eV a molecule (47% to 57% of the mean size). Their spread doesn't show this error, and how it's shared among the steps is unknown.", "A random 75 early fragments were searched again, about three times as hard and from another seed. In rev-vdW-DF2 that found a state over 0.1 eV lower (3% of a mean formation energy) in 6 of them, by at most 0.8 eV. The larger ones among them had had about 50 to 65 starts on PET-MAD, where later ones have 112."], "first_starts_that_became_something_else_on_PET-MAD": {"W(C2H4)* + Br*": 18, "WBr* + C2H4*": 2, "WH(CH2CH)Br*": 1, "W(C2H2)Br* + 2 H*": 1, "others": 2}, "formation_energy_eV": {"reaction": "W(solid) + HBr(g) + 2 CH4(g) → W(C2H4)Br* + 2.5 H2(g)", "rev-vdW-DF2": -0.63, "r²SCAN+rVV10": -0.78, "optB88-vdW": -0.62, "RPBE": 0.61, "range": "1.39 eV, 211% of their mean size (0.16 eV without RPBE)", "signs": "differ, but only by RPBE's"}, "in_rev-vdW-DF2": {"bonded": "W to 4 W; Br to 1 W; C to 3 W; C to 1 W", "bonds_to_the_slab_Å": {"W1–W(s)": [2.51, 2.51, 2.83, 2.94], "Br2–W(s)": [2.76], "C3–W(s)": [2.21, 2.52, 2.52], "C6–W(s)": [2.37]}, "own_bonds_Å": {"W1–Br2": 2.54, "C3–H4": 1.13, "C3–H5": 1.13, "W1–C6": 2.23, "C3–C6": 1.53, "C6–H7": 1.11, "C6–H8": 1.11}, "bader_charge_e": -0.94, "bader_charges_e": {"W1": 0.4, "Br2": -0.52, "C3": -0.45, "H4": -0.0, "H5": -0.0, "C6": -0.42, "H7": 0.03, "H8": 0.03}, "work_function_eV": {"clean": 5.02, "with_it": 4.39}, "d_band_centre_of_the_bonded_atoms_when_clean_eV": 0.0, "largest_move_of_a_slab_atom_Å": 0.13, "wavenumbers_cm-1": "52 70 102 105 157 169 206 264 270 403 453 625 643 870 960 993 1098 1127 1271 1338 2592 2608 2823 2894", "poses_and_their_eV_above_it_on_the_structures_mesh": [["W to 4 W; Br to 1 W; C to 3 W; C to 1 W", 0.0], ["W to 4 W; Br to 1 W; C to 3 W; H to 1 W; C to 1 W", 0.02]], "structure_Å": "W1 0.00 0.00 1.93; Br2 -1.92 1.36 2.89; C3 2.90 -2.05 1.82; H4 3.91 -1.67 2.15; H5 2.88 -3.13 2.16; C6 1.76 -1.24 2.47; H7 1.13 -1.92 3.09; H8 2.18 -0.42 3.09; W(s) -1.90 1.35 0.13; W(s) -1.00 -1.27 0.01; W(s) 0.86 1.37 0.01; W(s) 1.76 -1.25 0.10; W(s) 2.69 -3.81 0.04; W(s) 4.49 -1.26 0.04"}, "run_times": ["a search for a fragment's poses with the learned potential PET-MAD (72 atoms): 740 s on 16 vCPUs (Intel Xeon).", "relaxations with a learned potential, and not DFT (72 atoms): 30 s on one shared H100.", "rev-vdW-DF2 relaxation of a slab, 3 runs (64 to 72 atoms): 78 to 331 s each on 16 vCPUs (AMD EPYC, Intel Xeon).", "rev-vdW-DF2 single point on a slab, with a search for lower electronic states, 3 runs (64 to 72 atoms): 35 to 666 s each on 16 vCPUs (AMD EPYC, Intel Xeon).", "r²SCAN+rVV10 single point on a slab, with a search for lower electronic states, 2 runs (64 to 72 atoms): 196 to 206 s each on 16 vCPUs (AMD EPYC, Intel Xeon).", "optB88-vdW single point on a slab, with a search for lower electronic states, 2 runs (64 to 72 atoms): 73 to 75 s each on 16 vCPUs (AMD EPYC, Intel Xeon).", "RPBE single point on a slab, with a search for lower electronic states, 2 runs (64 to 72 atoms): 36 to 95 s each on 16 vCPUs (AMD EPYC, Intel Xeon).", "rev-vdW-DF2 force constants of an adsorbate by finite differences in the DFT code, 2 runs (72 atoms): 573 to 2,756 s each on 16 vCPUs (AMD EPYC, Intel Xeon)."]}